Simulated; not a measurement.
{"material": "amorphous In₈₉W₁₁ oxide", "nominal_atomic_percent": {"In": 33.4, "O": 62.48, "W": 4.13}, "how_its_cells_were_made": "The learned potential PET-MAD-S 1.6 cooled 6 melts of about 98 atoms (starting temperature 3100 to 3500 K) at 69 to 76 K/ps, with its pressure corrected to DFT's, to 45% of their starting temperature, and then to 300 K in a few ps. VASP, in r²SCAN+rVV10 without spin, then relaxed each glass's atoms and volume at 0 K. Springs kept the hot anions from pairing. So fast a quench leaves more disorder than a real glass has, and the composition may really crystallise or unmix.", "cell": "Number 4 of 6. One cell's values scatter about the glass's.", "atoms_in_the_cell": {"In": 34, "O": 63, "W": 4}, "structure": {"method": "A learned potential's quench, last relaxed in r²SCAN+rVV10 by our DFT code.", "cubic_cell_side_angstrom": 11.002, "positions_angstrom": {"In": [[8.96, 1.82, 1.98], [5.82, 9.22, 10.15], [10.09, 4.41, 0.57], [9.24, 10.43, 9.31], [0.28, 1.72, 10.28], [2.05, 5.15, 2.79], [1.15, 9.47, 9.19], [3.46, 0.8, 9.2], [4.63, 1.04, 4.79], [6.43, 5.06, 10.76], [2.17, 1.98, 3.29], [5.11, 2.8, 2.4], [8.9, 4.36, 8.45], [6.49, 6.42, 7.75], [7.69, 5.41, 3.0], [9.47, 7.89, 6.75], [3.78, 9.22, 6.85], [9.23, 7.47, 10.96], [9.09, 10.46, 4.8], [11.0, 10.33, 1.33], [1.61, 7.63, 0.85], [5.01, 3.46, 7.98], [2.86, 4.16, 10.94], [4.6, 7.25, 2.12], [1.37, 9.87, 4.14], [10.29, 7.18, 3.31], [1.59, 3.79, 8.07], [4.6, 4.81, 5.05], [3.56, 6.58, 9.25], [3.4, 10.57, 1.27], [7.61, 9.55, 1.81], [1.14, 0.97, 6.69], [10.43, 3.83, 5.0], [6.58, 10.95, 7.24]], "O": [[9.49, 5.43, 4.09], [5.67, 7.13, 9.58], [1.88, 5.31, 9.41], [2.45, 5.06, 6.14], [1.02, 3.61, 3.74], [8.0, 9.08, 10.6], [8.61, 7.49, 2.0], [11.0, 0.08, 5.2], [2.37, 10.54, 7.79], [5.25, 10.34, 5.71], [4.79, 0.14, 10.81], [2.63, 8.25, 10.05], [9.03, 2.44, 4.1], [0.27, 6.58, 6.86], [0.27, 5.94, 1.51], [4.96, 8.45, 3.91], [3.77, 6.01, 3.67], [2.19, 2.47, 9.92], [2.55, 0.64, 5.02], [8.04, 2.5, 10.1], [8.65, 5.59, 10.48], [2.94, 7.35, 7.4], [9.81, 0.41, 0.04], [7.18, 6.99, 4.5], [10.96, 0.55, 8.52], [6.86, 4.47, 8.76], [7.28, 9.75, 3.9], [5.43, 1.77, 9.06], [8.53, 3.61, 6.4], [10.58, 3.7, 9.46], [4.14, 0.92, 2.67], [5.8, 2.95, 0.46], [3.04, 6.07, 1.0], [8.52, 6.32, 7.63], [8.0, 0.89, 5.96], [3.16, 2.39, 7.54], [10.84, 2.58, 1.19], [5.94, 2.22, 6.33], [3.05, 3.4, 1.83], [7.32, 0.14, 9.18], [9.29, 10.8, 2.61], [5.76, 8.8, 1.2], [4.02, 3.01, 4.26], [1.8, 10.88, 10.73], [6.01, 5.63, 1.72], [5.54, 7.87, 6.54], [4.5, 4.68, 9.79], [10.95, 8.62, 10.93], [4.98, 5.23, 6.97], [6.65, 4.23, 4.53], [0.49, 8.7, 2.57], [6.56, 1.8, 3.7], [1.14, 6.49, 4.25], [3.05, 8.69, 1.95], [2.29, 8.55, 5.42], [1.52, 0.2, 2.45], [7.76, 9.24, 6.44], [7.2, 0.63, 0.99], [4.99, 10.0, 8.39], [0.36, 2.96, 6.65], [10.02, 8.52, 4.9], [10.26, 8.88, 8.38], [8.33, 3.84, 1.67]], "W": [[7.48, 2.61, 5.22], [1.79, 6.72, 5.97], [6.63, 1.55, 10.5], [6.36, 8.49, 4.96]]}}, "density": {"method": "The volume that VASP's r²SCAN+rVV10 gave after the learned potential's quench.", "known_error": "It was 4% from the measured density (root mean square) in 45 oxide glasses and dense films.", "g_per_cm3": 7.04}, "thermal_conductivity": {"method": "Calculated by the harmonic theory of Allen and Feldman, in r²SCAN+rVV10 without spin, by our plane-wave PAW DFT code. That relaxed the cell's atoms again at its volume, to 0.003 eV/Å, and found its force constants by perturbation theory, at 500 eV and Γ. They were interpolated to 4×4×4 wavevectors, with the long-ranged forces of the Born charges. A mode's diffusivity sums its couplings to the others by the heat flux, and we gave that sum's delta function a Gaussian's standard deviation of 0.96 meV, which is four spacings of the lower half of the modes. The modes have Bose–Einstein statistics, and the structure is frozen at every temperature. Anharmonicity, the long free paths of sound waves, any electrons' heat and a film's interfaces are left out.", "known_error": "It usually reads low, and it failed its check on films. For about 55 bulk oxide glasses at room temperature, it gave a median 0.8 of the measured value, and 0.65 to 1.1 for eight in ten. About a quarter of those were measured as diffusivities, which we multiplied by our own heat capacities. For 19 oxide and nitride films the median was 0.8 too, but that range was 0.5 to 1.6, and it predicted the changes between one laboratory's films no better than assuming none. In–Zn and In–Ga–Zn oxides read 0.45 to 0.75, and no oxide of Hf or Zr could be checked. Other temperatures are nearly unchecked, and the cold values can be much lower still, as Si₃N₄'s was at 100 K.", "at_300_k_w_per_m_k": 0.771, "along_x_y_and_z_at_300_k_w_per_m_k": [0.766, 0.773, 0.774], "by_temperature_w_per_m_k": {"100 K": 0.445, "150 K": 0.577, "200 K": 0.667, "250 K": 0.729, "300 K": 0.771, "400 K": 0.823, "500 K": 0.85, "600 K": 0.867}}, "dielectric_response": {"method": "Perturbation theory in r²SCAN+rVV10 by our DFT code, on a shifted 2×2×2 mesh, with the ions' part from the harmonic modes at Γ. One soft mode can dominate that part in a cell.", "known_error": "These weren't themselves checked against measurements. In 356 oxide cells both constants were a median 2% above those of a method in VASP, whose static constant erred by about 25% against measured oxides. That one was 1.6 to 1.8 times too high for five of nine films with much La or Zr, and only 0.4 to 0.6 of the four highest measured constants, those of Nb₂O₅, SrTa₂O₆, LaLuO₃ and a bismuth borate.", "electronic_dielectric_constant": 4.56, "static_dielectric_constant": 20.0, "mean_born_charges_e": {"In": 3.34, "O": -2.19, "W": 6.1}}, "run_times": ["r²SCAN+rVV10 relaxation, perturbation theory with a field and Allen–Feldman sums in our DFT code (101 atoms): 794 s on 16 vCPUs (AMD EPYC)."]}